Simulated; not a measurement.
{"formula": "InGa3P4", "space_group": "P-43m", "property": "core-level binding energy in X-ray photoemission", "of": {"line": "In 3d5/2"}, "method": {"name": "HSE06 without the valence electrons' spin–orbit coupling, with a core electron taken out of one atom in a supercell of 32 atoms, and the valence electrons relaxed (ΔSCF)", "program": "dft", "known_error": "In our tests without moments, this calculation in HSE06 put 15 measured lines of elements past Ti too low by 0.4 to 2.8 eV, so only differences between one element's crystals should be set against measurements."}, "notes": ["The hole leaves the supercell charged. The DFT code adds 0.25 eV for its periodic images, with the electrons' permittivity of 9.5 that it gives in r²SCAN.", "Counted from the valence band's top, an energy tells as much of that top as of the atom's charge, and a spectrum that is counted from the Fermi level would lie higher.", "The energies are the calculation's own, with no measured line to set their scale. In the supercell, the DFT code's search for a lower state of the electrons was off. Satellites, vibrations and surfaces are left out.", "The remaining notes are on the crystal's structure and ground state.", "The gap in r²SCAN is typically 20 to 30% too narrow, by our tests."], "values": {"binding_energy_from_the_valence_band_top_eV": 441.02, "counted_from": "the valence band's top"}, "structure": {"cell": {"a": 5.566}, "sites": [["In", "1a", 0, 0, 0], ["Ga", "3c", 0, 0.5, 0.5], ["P", "4e", 0.2602, 0.2602, 0.2602]], "relaxed_in": "r²SCAN", "starting_structure": "an ordered model of a disordered alloy, made by putting other elements into a structure from the Materials Project or the Crystallography Open Database and relaxing it with the learned potential PET-OMat"}, "ground_state": {"method": "r²SCAN", "program": "dft", "energy_above_hull_meV_per_atom": 25, "magnetic_order": "none"}, "notes_on_the_results": {"notes": ["The same calculation in plain r²SCAN gives 443.64 eV. Part of that difference is the core's own, and alike in all of the element's crystals."]}, "run_times": {"this_property": ["HSE06 single point (8 atoms, 108 k-points): 18 s on 16 vCPUs (AMD EPYC).", "r²SCAN DFPT permittivity and Born charges with their ground state (8 atoms, 108 k-points, 256-point k-mesh for the density and further k-points of its own for the field's response): 33 s on 4 vCPUs (AMD EPYC).", "pydefect, image-charge correction: 3 s on 4 vCPUs (AMD EPYC).", "HSE06 ΔSCF core-level binding energy from a ground state and a spin-polarised core-hole run (32 atoms, 3×3×3 k-mesh): 6.4 min on 16 vCPUs (AMD EPYC).", "r²SCAN single point (8 atoms, 108 k-points): 5 s on 4 vCPUs (AMD EPYC).", "r²SCAN ΔSCF core-level binding energy from a ground state and a spin-polarised core-hole run (32 atoms, 3×3×3 k-mesh): 24 s on 16 vCPUs (AMD EPYC).", "Together these used 1.9 vCPU-hours."]}}